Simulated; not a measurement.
{"material": "amorphous Ge₂₆In₈Te₃₅Se₃₁", "family": "infrared chalcogenide glasses", "design": {"base": "Te", "second": "Se", "second_percent": 31, "third": "Ge", "third_percent": 26, "fourth": "In", "fourth_percent": 8}, "nominal_atomic_percent": {"Ge": 26.0, "In": 8.0, "Se": 31.0, "Te": 35.0}, "method": "One cell of this glass, which learned potentials quenched from the melt and DFT then relaxed. One cell's values scatter about the glass's. The melts were cooled under a load, which was chosen to bring six trial glasses near their measured densities. So fast a quench leaves more disorder than a real glass has, and the composition may really crystallise or unmix. VASP then calculated the cells in r²SCAN+rVV10 at one k-point, without spin. A cell counts as relaxed if no force is over 0.15 eV/Å. A learned potential proposes how the ions follow a strain or a field, and directions in which it slides are pinned. That can leave one cell's modulus a fifth too high. The moduli are Voigt's averages, an upper bound. Neighbours are counted within 0.4 Å of the sum of their covalent radii but not across four-membered rings, and their means are over the atoms. The mean bond length averages each kind of bond's median. The formation energy is from the elements' crystals and molecules, whose runs had their own cutoff and k-meshes, with no correction. The electrons' responses are plain r²SCAN's. The spectrum is of independent electrons on a finer mesh, with the empty bands raised by HSE06's shift. Tauc's line is fitted where α is 100,000 to 400,000 per cm. The index is at 1550 nm, from that spectrum alone. The index leaves out the defects' absorption, below the Tauc gap or under 0.25 eV in r²SCAN. A nearly gapless cell's index can be a fifth from the others'.", "check_against_measurements": {"summary": "Against measurements on chalcogenide films and glasses, this method's mean error, and its root-mean-square error in a change, were: density 3% low and 4% (32 cases, and 1 with no value); Young's modulus 14% low and 20% (32 cases); index 7% high and 11% (18 cases); dielectric constant κ 4% high and 24% (8 cases, and 2 with no value); Tauc gap 22% low and 29% (27 cases). Over amorphous materials of all sorts, they were 1% high and 2% for 50 bond lengths, and 1% high and 13% for 53 coordination numbers. Between like materials the Tauc gap did no better than predicting no change. There were too few cases to judge dielectric constant κ. No formation energy or thermal conductivity was compared.", "properties": {"density": {"bar": "met", "least_change_taken_as_resolved": "10%"}, "Young's modulus": {"bar": "missed, with an error in a change of 20%, against a bar of 13% and 44% for predicting no change", "least_change_taken_as_resolved": "22%"}, "refractive index": {"bar": "missed, with an error in a change of 11%, against a bar of 3.5% and 22% for predicting no change", "least_change_taken_as_resolved": "13%"}, "mean bond length": {"bar": "missed, with an error in a change of 2.7% among films, against a bar of 2% and 22% for predicting no change", "least_change_taken_as_resolved": "4%"}, "mean coordination number": {"bar": "missed, with an error in a change of 13% (15% among films), against a bar of 10% and 69% for predicting no change", "least_change_taken_as_resolved": "17%"}}, "failed": {"Tauc gap, between like materials": "an error in a change of 29%, against a bar of 9% and 24% for predicting no change"}}, "atoms_in_the_cell": {"Ge": 26, "In": 8, "Se": 31, "Te": 35}, "density_g_per_cm3": 5.129, "youngs_modulus_gpa": 24.596, "mean_coordination": 2.88, "mean_bond_length_angstrom": 2.606, "formation_energy_ev_per_atom": -0.132, "static_dielectric_constant": 18.468, "refractive_index": 3.504, "tauc_gap_ev": 0.845, "bulk_modulus_gpa": 18.335, "shear_modulus_gpa": 9.635, "electronic_dielectric_constant": 10.858, "hse06_gap_between_levels_at_gamma_ev": 1.047, "failures": [], "structure_from_the_learned_potential": {"cubic_cell_side_angstrom": 14.659, "positions_angstrom": {"Ge": [[11.57, 12.307, 7.51], [12.056, 6.512, 9.65], [7.079, 2.448, 13.452], [2.935, 2.902, 3.638], [10.632, 12.965, 13.415], [0.409, 12.414, 2.746], [5.074, 1.526, 10.225], [12.342, 6.129, 2.583], [12.398, 9.922, 10.298], [7.975, 2.969, 8.339], [11.464, 12.368, 4.08], [4.015, 12.227, 3.681], [12.539, 7.624, 6.351], [8.686, 7.121, 3.333], [5.561, 7.498, 10.595], [14.549, 2.012, 9.006], [2.863, 6.812, 12.004], [0.015, 5.62, 3.445], [10.081, 9.434, 9.483], [4.448, 10.091, 7.307], [5.028, 1.255, 2.131], [7.121, 6.916, 7.198], [0.067, 6.499, 14.329], [5.621, 8.233, 3.879], [12.94, 4.629, 8.28], [6.033, 0.168, 13.33]], "In": [[7.378, 5.483, 11.103], [12.334, 1.486, 0.809], [9.212, 1.86, 11.936], [1.42, 9.197, 3.324], [6.241, 4.374, 3.97], [4.685, 11.95, 11.321], [12.663, 0.826, 12.112], [10.705, 8.142, 12.872]], "Se": [[3.424, 6.817, 9.679], [3.543, 2.04, 8.508], [12.435, 10.928, 5.714], [13.767, 8.152, 9.43], [10.217, 7.351, 8.283], [12.73, 7.378, 0.573], [3.969, 4.268, 5.23], [9.593, 13.541, 4.963], [3.704, 3.097, 1.377], [9.347, 3.963, 10.08], [1.731, 11.754, 4.665], [12.303, 5.128, 6.084], [9.106, 14.507, 0.208], [8.661, 8.893, 11.309], [4.823, 7.841, 12.873], [8.17, 5.598, 5.383], [5.594, 3.39, 11.696], [11.384, 2.787, 13.336], [5.923, 6.437, 2.359], [1.732, 13.78, 1.316], [12.403, 10.09, 12.66], [7.699, 9.258, 4.212], [5.17, 13.931, 0.73], [0.617, 4.262, 8.618], [3.638, 0.628, 3.993], [12.858, 13.884, 14.274], [4.025, 0.082, 11.84], [12.189, 2.451, 8.976], [14.274, 10.392, 1.856], [11.516, 5.908, 11.837], [10.546, 14.338, 11.138]], "Te": [[0.367, 0.305, 7.067], [7.325, 12.881, 12.024], [0.332, 3.072, 4.096], [5.588, 11.867, 5.867], [3.658, 11.045, 13.798], [10.861, 0.246, 6.805], [5.975, 4.63, 8.193], [7.793, 5.316, 13.983], [7.345, 2.075, 2.838], [4.487, 7.62, 6.212], [10.35, 4.532, 2.048], [8.794, 7.857, 0.235], [1.427, 12.645, 13.709], [13.34, 14.123, 3.66], [14.652, 3.123, 0.981], [7.241, 0.568, 9.178], [9.305, 2.668, 6.176], [14.536, 4.219, 12.966], [8.21, 12.521, 1.496], [1.942, 10.802, 7.872], [10.659, 11.175, 1.876], [9.177, 11.356, 8.101], [6.062, 9.897, 9.393], [13.397, 12.109, 9.395], [2.802, 14.188, 8.042], [0.645, 7.342, 5.336], [1.782, 6.364, 1.653], [4.09, 9.711, 2.391], [7.812, 10.62, 13.876], [11.161, 2.188, 3.213], [2.228, 10.759, 10.62], [2.618, 4.248, 12.6], [0.845, 8.291, 12.691], [0.604, 0.977, 11.253], [11.358, 8.098, 3.931]]}}, "structure_relaxed_by_dft": {"cubic_cell_side_angstrom": 14.654, "positions_angstrom": {"Ge": [[11.639, 12.352, 7.396], [12.045, 6.54, 9.638], [7.238, 2.379, 13.613], [2.89, 2.846, 3.7], [10.662, 12.972, 13.465], [0.386, 12.444, 2.683], [5.147, 1.56, 10.359], [12.194, 6.097, 2.511], [12.416, 10.005, 10.309], [7.978, 2.942, 8.232], [11.43, 12.37, 4.054], [3.946, 12.202, 3.653], [12.434, 7.696, 6.298], [8.599, 7.033, 3.376], [5.626, 7.575, 10.564], [14.636, 2.036, 8.89], [2.872, 6.902, 11.957], [14.506, 5.58, 3.433], [10.086, 9.572, 9.564], [4.439, 10.12, 7.272], [5.059, 1.074, 2.304], [6.974, 6.977, 7.21], [0.033, 6.508, 14.254], [5.562, 8.185, 3.864], [12.917, 4.664, 8.248], [6.212, 0.086, 13.428]], "In": [[7.344, 5.421, 10.888], [12.374, 1.571, 0.749], [9.227, 1.836, 11.904], [1.327, 9.131, 3.148], [6.1, 4.277, 4.139], [4.711, 11.96, 11.353], [12.725, 0.818, 12.054], [10.848, 8.121, 12.963]], "Se": [[3.499, 6.842, 9.637], [3.557, 2.014, 8.693], [12.419, 10.858, 5.606], [13.711, 8.226, 9.335], [10.066, 7.396, 8.519], [12.741, 7.472, 0.584], [3.77, 4.245, 5.355], [9.558, 13.536, 4.977], [3.953, 3.084, 1.551], [9.372, 3.88, 9.994], [1.674, 11.647, 4.587], [12.19, 5.203, 6.074], [9.125, 14.516, 0.265], [8.674, 8.948, 11.435], [4.867, 7.889, 12.842], [8.043, 5.603, 5.466], [5.705, 3.377, 11.88], [11.468, 2.822, 13.245], [5.783, 6.298, 2.439], [1.726, 13.782, 1.238], [12.472, 10.145, 12.676], [7.645, 9.21, 4.221], [5.239, 13.796, 0.789], [0.621, 4.317, 8.48], [3.356, 0.487, 3.937], [12.897, 13.921, 14.247], [4.156, 0.089, 11.986], [12.253, 2.434, 8.887], [14.185, 10.457, 1.747], [11.578, 5.904, 11.832], [10.569, 14.301, 11.157]], "Te": [[0.677, 0.369, 6.947], [7.377, 12.803, 11.913], [0.256, 2.968, 3.896], [5.543, 11.889, 5.773], [3.48, 10.863, 13.692], [10.866, 0.28, 6.761], [5.932, 4.61, 8.241], [7.782, 5.53, 13.799], [7.186, 1.729, 3.618], [4.371, 7.643, 6.198], [10.228, 4.461, 1.97], [8.879, 7.858, 0.32], [1.386, 12.636, 13.639], [13.316, 14.14, 3.68], [0.163, 3.044, 0.876], [7.283, 0.575, 9.235], [9.404, 2.732, 6.097], [14.613, 4.246, 12.829], [8.184, 12.518, 1.557], [1.972, 10.908, 7.87], [10.647, 11.186, 1.837], [9.245, 11.372, 7.991], [6.09, 9.953, 9.343], [13.391, 12.176, 9.355], [2.848, 14.073, 8.304], [0.463, 7.38, 5.264], [1.666, 6.338, 1.682], [4.101, 9.701, 2.333], [8.0, 10.548, 13.731], [11.269, 2.225, 3.186], [2.268, 10.745, 10.648], [2.701, 4.436, 12.822], [0.779, 8.309, 12.584], [0.683, 1.08, 11.184], [11.222, 8.093, 3.881]]}}, "run_times": ["melt and quench on a learned NEP in LAMMPS, and an anneal on PET-MAD-S 1.6, 6 runs (100 atoms): 1,292 to 1,519 s each on 4 vCPUs (AMD EPYC).", "r²SCAN+rVV10 relaxation in VASP, 6 runs (100 atoms): 858 to 1,656 s each on 16 vCPUs (AMD EPYC, Intel Xeon).", "r²SCAN response to a field in VASP, 4 runs (100 atoms): 1,542 to 2,868 s each on 16 vCPUs (AMD EPYC, Intel Xeon).", "r²SCAN+rVV10 force constants in VASP, 4 runs (100 atoms): 550 to 994 s each on 16 vCPUs (AMD EPYC).", "r²SCAN+rVV10 elastic constants in VASP, 6 runs (100 atoms): 864 to 1,464 s each on 16 vCPUs (AMD EPYC, Intel Xeon).", "HSE06 levels in VASP, 4 runs (100 atoms): 212 to 399 s each on 16 vCPUs (AMD EPYC).", "r²SCAN optical spectrum in VASP, 4 runs (100 atoms): 429 to 762 s each on 16 vCPUs (AMD EPYC, Intel Xeon)."]}